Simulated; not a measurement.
{"property": "migration barrier of a dopant or an impurity", "host": "Ge", "host_structure": "diamond-cubic", "guest": "Zr", "defect": "interstitial Zr", "charge": 2, "unpaired_electrons": 2, "choice_of_charge": "A rough first look in r²SCAN tried the charges +2, +1 and 0, and set aside +1 and 0, for which it had no lowest form that held its carriers. This one was taken as the only one left. It needn't be the stable one at a given Fermi level.", "definition": "The highest point of the lowest path that was found on which the guest can travel without end in at least one direction, counted from the defect's lowest form (a form is a relaxed local minimum), at a fixed charge and spin. As for diffusion in equilibrium, the path needn't pass through that form, though a guest that starts there has to get out of it first. The guest may take a host atom's site while that atom stays beside it (within 3.3 Å for the lowest form, unless the path has a lower one, and about 4.7 Å on the way, or 0.3 Å more in the larger cell). It leaves out the energy to form the defect, and any trapping at others.", "method": "Plane-wave PAW DFT in our DFT code, on the host's r²SCAN lattice, with the supercell fixed and all atoms free. Forms were relaxed from many starts and joined by climbing-image elastic bands, in r²SCAN at 420 eV, in 64 sites with 2×2×2 k-points. The search then went on from its low forms and hops in 216 sites with one mean-value k-point. In all it took 66 relaxations and 21 bands in r²SCAN. r²SCAN's barrier is from single points on the deciding structures, at 520 eV with 2×2×2 k-points. HSE06's adds to each of those the change from r²SCAN to HSE06 in the 64-site cell, where both relaxed the forms and the bands. HSE06 had no search of its own. The number of unpaired electrons was held, and a path on which it changes could be lower. A charged cell has a uniform background, and no correction, which would nearly cancel in a barrier. There is no zero-point, thermal, spin–orbit or added dispersion term.", "known_errors": "Against measured barriers of interstitials, r²SCAN missed 13 in covalent semiconductors, mostly silicon, by 0.11 eV on average (at worst 0.75 too low); 5 of H, Li and He in TiO₂, SnO₂ and In₂O₃ by 0.42 eV on average (at worst 1.15 too low); and 10 loosely measured ones, most in nitrides, by 0.43 eV on average (at worst 1.15 too low). HSE06 did about as well. None was of a halogen or in HfO₂, ZrO₂ or Al₂O₃, and a measured barrier can include trapping or be along a harder direction. The search can miss a lower form or path. A second one, with other random starts and twice the effort, moved 3 of 97 barriers by over 0.1 eV. VASP, on the same structures, came within 0.02 eV of 18 r²SCAN barriers of closed-shell defects in hosts with a gap, on average, and 0.11 at worst.", "migration_barrier_eV": {"r2SCAN": 1.58, "HSE06": 1.67}, "r2SCAN_barrier_is_for_travel": "in all three dimensions", "directions": {"about": "These are r²SCAN's as relaxed, and those by extent count from form A. Directions and planes are in the conventional cell, and stand for their equivalents, which together may span more dimensions than one path does. All but the lowest had a lighter search, and so are upper bounds.", "r2SCAN_barriers_by_extent_of_travel_eV": {"in all three dimensions": 1.59}}, "path": {"about": "Structures and energies here are r²SCAN's as relaxed, before the final single points, and energies count from form A. A letter stands for all of a form's copies by symmetry, and a hop may be taken either way. Up to five of the lowest forms are listed, with those on the path. Other atoms than those named may lie well off their sites.", "forms": {"A": {"r2SCAN_energy_eV": 0.0, "is": "Zr between the sites. Nearest to the guest are 10 Ge at 2.60 to 3.00 Å."}}, "hops": [{"hop": 1, "between": ["A", "A"], "largest_moves": "Zr by 2.4 Å", "r2SCAN_energies_along_it_eV": [0.0, 0.76, 1.59, 1.21, 0.28, 0.0], "is_the_highest": true, "its_moments_or_occupations_change_on_the_way": true}], "a_sequence_of_hops_that_repeats": [1], "at_the_highest_saddle": "Nearest to the guest are 6 Ge at 2.62 to 2.63 Å."}, "other_spins_with_energies_over_this_lowest_form": [{"unpaired_electrons": 0, "is_a_closed_shell": true, "lowest_form_eV": {"r2SCAN": 0.12, "HSE06": 0.31}, "top_of_its_path_eV": {"r2SCAN": 1.62, "HSE06": 1.82}}], "r2SCAN_as_relaxed_by_sites_in_the_supercell_eV": {"64": 1.69, "216": 1.59, "64, for the larger cell's form and saddle": 1.69}, "structures": {"about": "The cells are the host's r²SCAN ones. The atoms are those within 4.5 Å of the guest, in Å from it, as r²SCAN relaxed them. The saddle needn't lie beside the lowest form.", "space_group": "Fd-3m (227)", "conventional_cell_ang": [[5.675, 0.0, 0.0], [0.0, 5.675, 0.0], [0.0, 0.0, 5.675]], "supercell_ang": [[0.0, -17.025, 0.0], [-17.025, 0.0, 0.0], [0.0, 0.0, -17.025]], "lowest_form": ["Zr 0.00 0.00 0.00", "Ge 1.46 1.54 1.50", "Ge -1.51 1.54 -1.47", "Ge -1.57 -1.44 1.57", "Ge 1.57 -1.48 -1.58", "Ge 0.01 -2.85 -0.01", "Ge 2.93 0.00 -0.03", "Ge 0.02 0.00 -2.94", "Ge -2.97 0.02 0.02", "Ge -0.03 0.01 2.97", "Ge -0.01 3.00 0.00"], "highest_saddle": ["Zr 0.00 0.00 0.00", "Ge 0.77 0.77 -2.38", "Ge -0.77 -0.77 2.38", "Ge 2.38 -0.77 -0.77", "Ge -2.39 0.77 0.77", "Ge -0.78 2.39 -0.78", "Ge 0.78 -2.39 0.78", "Ge 2.11 2.10 2.11", "Ge -2.11 -2.10 -2.11", "Ge 0.72 3.62 0.72", "Ge -0.72 -3.62 -0.72", "Ge 0.73 0.72 3.63", "Ge -0.73 -0.72 -3.63", "Ge 3.63 0.72 0.73", "Ge -3.63 -0.72 -0.73"]}, "warnings_in_any_run_including_those_set_aside": {"cutoff_below_recommended": "The cutoff of 420 eV is below the recommended 500 eV.", "neb_electronic_states": "The barrier may be based on energies from two different electronic states.", "barrier_in_doubt": "Irregular forces or failed SCFs left it unclear whether the highest-energy image is a first-order saddle point.", "changed_orbitals": "An atom's p, d or f electrons moved to other orbitals or atoms between two SCF runs.", "lost_moment": "An atom or the cell lost its initial magnetic moment.", "changed_spin": "The magnetic moment of an atom or the cell changed by 0.2 Bohr magnetons between two SCF runs.", "neb_end_point": "The last end point has a residual force of 0.217 eV/Å, so the barrier from this end point is underestimated.", "excitonic_instability": "This calculation may have missed a lower-energy state that has a band gap or unpaired electrons.", "gap_may_close": "At image 3: The band gap may be spurious or overestimated because this calculation uses exact exchange with too few k-points."}, "run_times": ["a first look at one charge, with several r²SCAN relaxations side by side, in our DFT code (65 atoms): 848 s on 16 vCPUs (AMD EPYC).", "a stretch of the search, which is many r²SCAN relaxations and elastic bands, in our DFT code (65 atoms): 3,776 s on 16 vCPUs (AMD EPYC).", "r²SCAN single point, in our DFT code, 6 runs (65 atoms): 33 to 105 s each on 16 vCPUs (AMD EPYC).", "a stretch of the search, which is many r²SCAN relaxations and elastic bands, in our DFT code, 3 runs (65 to 217 atoms): 2,897 to 6,093 s each on 32 vCPUs (AMD EPYC).", "r²SCAN single point, at the higher cutoff and on the finer mesh, in our DFT code, 2 runs (217 atoms): 631 to 638 s each on 16 vCPUs (AMD EPYC).", "relaxations in r²SCAN and then in HSE06, in our DFT code, 2 runs (65 atoms): 386 to 1,105 s each on 16 vCPUs (AMD EPYC).", "elastic bands in r²SCAN and then in HSE06, with their ends' relaxations, in our DFT code (65 atoms): 1,852 s on 16 vCPUs (AMD EPYC).", "elastic bands in r²SCAN and then in HSE06, with their ends' relaxations, in our DFT code, 4 runs (65 atoms): 2,621 to 3,123 s each on 32 vCPUs (AMD EPYC, Intel Xeon).", "HSE06 single point, in our DFT code, 2 runs (65 atoms): 349 to 810 s each on 16 vCPUs (AMD EPYC).", "r²SCAN single points that test a closed shell against spin-polarised states, in our DFT code (217 atoms): 1,636 s on 32 vCPUs (AMD EPYC).", "r²SCAN and HSE06 single points that test a closed shell against spin-polarised states, in our DFT code, 2 runs (65 atoms): 2,257 to 2,851 s each on 16 vCPUs (AMD EPYC).", "r²SCAN and HSE06 single points that test a closed shell against spin-polarised states, in our DFT code, 2 runs (65 atoms): 1,664 to 1,723 s each on 32 vCPUs (AMD EPYC).", "r²SCAN single point, at the higher cutoff and on the finer mesh, in our DFT code, 2 runs (217 atoms): 766 to 900 s each on 32 vCPUs (AMD EPYC)."]}